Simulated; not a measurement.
{"formula": "Ca3OSe2", "space_group": "C2/c", "property": "Bader charges", "method": {"name": "r²SCAN, with Bader's analysis of the density", "program": "our DFT code", "known_error": "In our tests on over 100 crystals, our DFT code's and VASP's mean charges of an element differed by 0.01 e in the median, and by about 0.3 e at most, in perchlorates, where our DFT code's match a calculation with all the electrons."}, "notes": ["A Bader charge is not an oxidation state: in a salt it's usually smaller, and in an alloy it also counts how the atoms share the space.", "Our own script averages the atoms' charges, and gives any maximum of the density on a bond between two like atoms of a non-metal or metalloid to those atoms.", "The remaining notes are on the crystal's structure and ground state.", "The gap in r²SCAN is typically 20 to 30% too narrow, by our tests."], "values": {"mean_charges_e": {"Ca": 1.51, "O": -1.49, "Se": -1.52}, "mean_basin_volumes_Å3": {"Ca": 13.9, "O": 17.4, "Se": 40.6}}, "structure": {"cell": {"a": 6.369, "b": 12.688, "c": 13.916, "beta": 94.04}, "sites": [["Ca", "4e", 0, 0.0107, 0.25], ["Ca", "4e", 0, 0.4027, 0.25], ["Ca", "8f", 0.1859, 0.3281, 0.8681], ["Ca", "8f", 0.2321, 0.0953, 0.5349], ["O", "8f", 0.2241, 0.4966, 0.8368], ["Se", "8f", 0.2227, 0.207, 0.3464], ["Se", "8f", 0.2384, 0.1042, 0.9258]], "relaxed_in": "r²SCAN", "starting_structure": "a calculated one from the Alexandria database"}, "ground_state": {"method": "r²SCAN", "program": "our DFT code", "energy_above_hull_meV_per_atom": 103, "magnetic_order": "none"}, "run_times": {"this_property": ["Our DFT code, r²SCAN single point with Bader charges (24 atoms, 80 k-points): 21 s on 16 vCPUs (AMD EPYC)."]}}